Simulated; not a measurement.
{"formula": "CaFe3Ge2", "space_group": "P6_3/mmc", "property": "magnetocrystalline anisotropy and orbital moments", "method": {"name": "r²SCAN with spin–orbit coupling, in the projected form, by second variation, summed by tetrahedra", "program": "dft", "known_error": "On 20 ferromagnetic metals in our tests, given their measured structures and orders, it had the measured easy direction for 16 and the anisotropy constant within a factor of two for 10, but another order can reverse its sign. r²SCAN has no unique form for spins that can tilt. On 60 random magnets with small cells, in the DFT code but with smearing, older PAW data and coarser k-meshes, the spin–orbit part in its multicollinear form, which we trust less, differed from the projected form's by a median of 21%, and had the other sign for 6. In the projected form, second variation came within 10% of self-consistent runs for 56 of the 58 of those that had both."}, "notes": ["The anisotropy field is 2K/M, the magnetic hardness is √(K/μ₀M²), and the bound on the energy product is for a coercivity as large as that field.", "The anisotropy is for 0 K, and includes the dipolar energy. We haven't tested the orbital moments against measurements.", "An element's sites are numbered as they come in the structure.", "The remaining notes are on the crystal's structure and ground state.", "r²SCAN puts the magnetic metals Cr, Fe and Co too low in energy beside many of their compounds, so one that has been made can seem unstable, most of all where that element is among its competing phases.", "r²SCAN can give a metal moments that are too large, or that the real one lacks, and can choose the wrong order."], "values": {"anisotropy_constant_MJ_per_m3": 0.81, "anisotropy_energy_meV_per_magnetic_atom": 0.17, "easy_axis": "c", "direction_is_clear_of_the_k_point_error": true, "anisotropy_field_T": 2.5, "magnetic_hardness_parameter": 1.25, "bound_on_the_energy_product_kJ_per_m3": 130, "spin_magnetisation_T": 0.81, "orbital_moments_μB": {"spins along c": {"Ca": -0.001, "Fe1": 0.049, "Fe2": 0.065}, "spins along a": {"Ca": -0.003, "Fe1": 0.05, "Fe2": 0.061}}}, "structure": {"cell": {"a": 4.035, "c": 14.069}, "sites": [["Ca", "2b", 0, 0, 0.25], ["Fe", "2a", 0, 0, 0], ["Fe", "4f", "1/3", "2/3", 0.066], ["Ge", "4f", "1/3", "2/3", 0.6092]], "relaxed_in": "r²SCAN", "starting_structure": "a calculated one from the Alexandria database"}, "ground_state": {"method": "r²SCAN", "program": "dft", "energy_above_hull_meV_per_atom": 50, "magnetic_order": "ferromagnetic"}, "notes_on_the_results": {"notes": ["Spin–orbit coupling is added to the collinear state by second variation. In r²SCAN the spin moments within atomic spheres are Ca −0.06, Fe1 2.79, Fe2 2.26, Ge −0.07 μB.", "The easy axis is c. Spins at right angles to it, along a, cost 0.167 meV per magnetic atom more, so K = 0.81 MJ/m³, to within about 0.03 from the k-points and how they are summed.", "In meV per magnetic atom, the energy along a less that along c is made of +0.218 from spin–orbit coupling in second variation with smearing, +0.009 from removing the smearing and −0.060 from the dipolar fields between the atoms (without a sample's shape). Half the change in each element's spin–orbit energy is Ca +0.000, Fe +0.197, Ge +0.017. That splits what two elements cause together equally between them, and would add up to the first part if second order were exact.", "Orbital moments are means over a site's atoms, projected on orthogonalised (Löwdin) atomic orbitals, in second variation, and positive where parallel to the atom's spin.", "The dipolar part is summed over the spin density of the run without spin–orbit coupling. It leaves out each atom's field on itself, taking an atom to be all the points that lie nearest to it.", "In its projected form, r²SCAN sees the spin density only along the direction that is being tested, so a tilt of the spins away from that direction has no exchange field.", "The finest k-mesh has 1,944 points. The directions' energies are summed on it by tetrahedra, which have no smearing but converge more slowly with the k-mesh. The density, the spin and orbital moments and the elements' shares have a Gaussian smearing of 0.1 eV. The PAW data and the cutoff, of 561 eV, are the defaults of the DFT code."]}, "run_times": {"this_property": ["r²SCAN single point (12 atoms, 243 k-points, spin-polarised): 24 s on 4 vCPUs (Intel Xeon).", "NumPy and SciPy, dipolar sum over the spin density: 7 s on 4 vCPUs (Intel Xeon).", "r²SCAN single point with force-theorem magnetic anisotropy, continued from the converged state (12 atoms, 243 k-points, 1,944-point k-mesh for the non-self-consistent bands, spin-polarised): 3.8 min on 4 vCPUs (Intel Xeon).", "Together these used 17 vCPU-minutes."]}}